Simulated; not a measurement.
{"formula": "RbEr2Cu3S5", "space_group": "Cmcm", "property": "surface energy and band edges", "of": {"face": "(1 3 0)", "termination": "Cu, with Rb at 0.47 Å beneath it as cut"}, "method": {"name": "r²SCAN on a slab, with HSE06 for the band edges that are marked so", "program": "our DFT code", "known_error": "In our tests on ten faces, ionisation energies were on average 0.4 eV off in HSE06 and 0.8 in r²SCAN, and up to 1.1 and 1.7 too low (MgO), and seven faces' affinities 0.3 and 0.4 eV off on average, and up to 0.9 and 1.2; the surface energy is untested."}, "notes": ["The band edges leave out the 4f levels of Er, which may really lie in the gap and set the ionisation energy or the affinity.", "The slab is bare and stoichiometric. A learned potential (PET-OMat) chose its cut and starting positions, from which r²SCAN relaxed it, with its middle held. A reconstruction may have been missed.", "The remaining notes are on the crystal's structure and ground state.", "Er is calculated as trivalent, with its 4f electrons held in the core, so their moment and levels are left out. Its PAW file is pslibrary's, regenerated with an added f projector that was set by agreement with VASP.", "r²SCAN puts Cu's and Ag's filled d levels too high, so such a compound's gap is typically 0.6 to 1.1 eV too narrow, and can close."], "structure": {"cell": {"a": 3.912, "b": 13.828, "c": 16.381}, "sites": [["Rb", "4c", 0, 0.0653, 0.25], ["Er", "8f", 0, 0.1929, 0.5933], ["Cu", "4c", 0, 0.3465, 0.25], ["Cu", "8f", 0, 0.4176, 0.5371], ["S", "4c", 0, 0.762, 0.25], ["S", "8f", 0, 0.1676, 0.0687], ["S", "8f", 0, 0.4376, 0.1138]], "relaxed_in": "r²SCAN", "starting_structure": "a measured one from the Crystallography Open Database", "slab": {"atoms": 132, "thickness_A": 17.9, "surface_cell": {"a": 9.07, "b": 16.38, "gamma": 90.0}}}, "values": {"surface_energy_J_per_m2": 0.45, "ionisation_energy_eV": 4.26, "electron_affinity_eV": 2.53, "ionisation_energy_hse06_eV": 4.84, "electron_affinity_hse06_eV": 2.37, "gap_at_face_eV": 1.73, "tensile_surface_stress_averaged_over_directions_N_per_m": 0.4, "outer_atoms_move_out_from_slab_middle_A": {"Cu": -0.66}}, "ground_state": {"method": "r²SCAN", "program": "our DFT code", "energy_above_hull_meV_per_atom": 0, "magnetic_order_without_4f_moments": "none"}, "notes_on_the_results": {"notes": ["The cut breaks 5.4 Er–S (2.68 to 2.78 Å), 4.0 Cu–S (2.28 to 2.34 Å) and 4.0 Rb–S (3.35 to 3.45 Å) bonds per nm², besides 8.1 Er–Cu (3.24 to 3.27 Å) contacts, for the two new faces together."]}, "run_times": {"this_property": ["The learned potential PET-OMat, first guess at the structure, which DFT may not use (22 atoms): 8 s on 4 vCPUs (AMD EPYC).", "The learned potential PET-OMat, screening and relaxations of candidate slabs, 4 runs: from 61 s (at most 128 atoms, 1 face) to 4.9 min (at most 128 atoms, 13 faces) on 16 vCPUs, summing to 9.8 min.", "Our DFT code, r²SCAN relaxation in a fixed cell, 8 runs (cell with vacuum): from 18 s (44 atoms, 5 k-points, 5 steps) to 2.4 min (88 atoms, 10 k-points, 6 steps) on 16 vCPUs (Intel Xeon), summing to 8.8 min.", "Our DFT code, r²SCAN single point, 10 runs: from 21 s (44 atoms, 12 k-points, cell with vacuum) to 2.6 min (132 atoms, 6 k-points, cell with vacuum) on 16 vCPUs (Intel Xeon), summing to 9.7 min.", "Our DFT code, r²SCAN single point, 7 runs: from 31 s (22 atoms, 48 k-points) to 68 s (22 atoms, 18 k-points, cell with vacuum) on 4 vCPUs (Intel Xeon), summing to 5.0 min.", "Our DFT code, r²SCAN single point with band energies, 4 runs (cell with vacuum): from 2.2 min (44 atoms, 18 k-points, bands at 32 k-points) to 6.2 min (132 atoms, 6 k-points, bands at 12 k-points) on 16 vCPUs (Intel Xeon), summing to 16 min.", "Our DFT code, r²SCAN single point with band energies, 2 runs (22 atoms, bands at 1 k-point): 24 s (20 k-points) and 29 s (24 k-points) on 4 vCPUs (Intel Xeon).", "Our DFT code, HSE06 single point with band energies (22 atoms, 24 k-points, bands at 2 k-points): 4.1 min on 16 vCPUs (Intel Xeon).", "Our DFT code, HSE06 single point (88 atoms, 2 k-points, cell with vacuum): 37 min on 32 vCPUs (Intel Xeon).", "Our DFT code, HSE06 single point, 3 runs (cell with vacuum): from 3.5 min (22 atoms, 8 k-points) to 26 min (44 atoms, 4 k-points) on 16 vCPUs (Intel Xeon), summing to 55 min.", "Together these used 48 vCPU-hours.", "These runs were for 4 cuts of its faces together."]}}